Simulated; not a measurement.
{"formula": "TlMn3S5", "space_group": "P-1", "property": "magnetic ground state among collinear orders", "method": {"name": "r²SCAN", "program": "dft", "known_error": "On metals of V to Ni other than oxides and halides in our tests, it told rightly whether a magnet has a net moment or is an antiferromagnet in 82 of 96, made strong magnets' net moments 14% too large on average, and gave moments to 13 of 22 that have no magnetic order. Its competing phases and elements may have used any of our builds. Put on one zero, their energies agreed within 0.13 meV per atom in nine of ten, but about one magnetic run in fifty ended in another state."}, "notes": ["The moments are spins alone, and a site's is that within a sphere whose radius is about 0.4 of its atom's shortest bond.", "A label such as Mn1 counts that element's sites, in the structure's order.", "The values with spin–orbit coupling rest on a further run, with no atom moved and the spins started along c. All the others leave it out.", "Plain r²SCAN's moments in the antiferromagnetic metals that we tested were about right where the measured ones are large, but 1 to 2 μB too high where those are about 2 μB or less. Plain r²SCAN also gives moments, small or large, to many metals that have no magnetic order.", "Without a U, r²SCAN can turn an insulating sulfide or selenide with moments into a metal, as r²SCAN did GaV₄S₈ in our tests, though most such metals had no gap in HSE06 either.", "r²SCAN's large moments on Mn made several metals' volumes over 5% too large in our tests."], "caution": "Some of these results are doubtful; see the notes after them.", "values": {"magnetic_order": "antiferromagnetic", "kind_of_order_is_decided_in_this_method": true, "net_moment_μB_per_formula_unit": 0.0, "site_moments_μB": {"Mn1": [3.65, -3.65], "Mn2": [3.57, -3.57], "Mn4": [3.57, -3.57], "Mn3": [3.53, -3.53], "S1": [0.03, -0.03]}, "with_spin_orbit": {"sizes_of_spin_moments_μB": {"Mn": {"from": 3.52, "to": 3.65}}}, "without_it_on_the_same_k_points": {"sizes_of_spin_moments_μB": {"Mn": {"from": 3.53, "to": 3.65}}}, "list_of_orders": [{"order": "parallel spins", "energy_meV_per_magnetic_atom": 0}, {"order": "the ground state's order (spins opposed in all of the Mn3–Mn4 pairs at 3.10 Å, half of the Mn4–Mn4 pairs at 3.42 Å, half of the Mn2–Mn4 pairs at 4.46 Å, none of the Mn3–Mn4 pairs at 4.73 Å and none of the Mn1–Mn4 pairs at 5.99 Å)", "energy_meV_per_magnetic_atom": 6.7}, {"order": "spins opposed in none of the Mn3–Mn4 pairs at 3.10 Å, all of the Mn4–Mn4 pairs at 3.42 Å, none of the Mn2–Mn4 pairs at 4.46 Å, none of the Mn3–Mn4 pairs at 4.73 Å and all of the Mn1–Mn4 pairs at 5.99 Å", "energy_meV_per_magnetic_atom": 8.1}]}, "structure": {"cell": {"a": 3.579, "b": 10.014, "c": 10.785, "alpha": 106.81, "beta": 97.05, "gamma": 98.84}, "sites": [["Tl", "2i", 0.0473, 0.8375, 0.3215], ["Mn", "1a", 0, 0, 0], ["Mn", "1h", 0.5, 0.5, 0.5], ["Mn", "2i", 0.2148, 0.7569, 0.7243], ["Mn", "2i", 0.2542, 0.5593, 0.8919], ["S", "2i", 0.0994, 0.504, 0.6552], ["S", "2i", 0.1251, 0.2642, 0.1018], ["S", "2i", 0.3701, 0.2413, 0.4245], ["S", "2i", 0.3705, 0.6135, 0.1229], ["S", "2i", 0.4345, 0.0003, 0.8468]], "relaxed_in": "r²SCAN", "starting_structure": "a calculated one from the Open Quantum Materials Database"}, "ground_state": {"method": "r²SCAN", "program": "dft", "energy_above_hull_meV_per_atom": 0}, "notes_on_the_results": {"notes": ["By their coarse meshes of k-points, the list's energies can be several meV off.", "The crystal's relaxation began in space group C2/m with 18 atoms in the primitive cell, and didn't keep that symmetry.", "Spins are opposed in all of the Mn3–Mn4 pairs at 3.05 Å and in all of the Mn4–Mn4 pairs at 3.34 Å.", "This is the lowest state found from 28 collinear starts. The list's distances and energies, per Mn, are from rougher runs with fewer k-points, on the structure relaxed from parallel spins. With the two compared states relaxed and with the full k-points, this state lies 25 meV per Mn below parallel spins. The list leaves out further states, from +18.2 up.", "This order ends lower than in the list, after a relaxation that strains the crystal by up to 3.2% and shifts atoms by up to 0.22 Å."]}}